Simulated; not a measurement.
{"formula": "Ba3P6O6N8", "space_group": "P-3", "property": "refractive index and optical absorption", "method": {"name": "r²SCAN by independent particles, moved to HSE06's gap, without excitons, local fields, phonons or spin–orbit coupling", "program": "dft", "known_error": "In our tests on 54 crystals with direct gaps over 1.2 eV, it missed the refractive index measured below the gap by 3% on average, while Abbe numbers were about a quarter too high, and absorption near the edge was often only half the measured."}, "notes": ["The onsets share the error of HSE06's gap. In our tests on 19 crystals other than halides to which it gave over 6 eV, HSE06 missed the measured gap, mostly an edge of absorption, by 0.65 eV on average, and was usually too narrow.", "The remaining notes are on the crystal's structure and ground state.", "The gap in r²SCAN is typically 20 to 30% too narrow, by our tests."], "structure": {"cell": {"a": 7.419, "c": 6.335}, "sites": [["Ba", "1a", 0, 0, 0], ["Ba", "2d", "1/3", "2/3", 0.1145], ["P", "6g", 0.1764, 0.4001, 0.6027], ["O", "6g", 0.0773, 0.368, 0.8211], ["N", "2d", "1/3", "2/3", 0.5724], ["N", "6g", 0.023, 0.3283, 0.4019]], "relaxed_in": "r²SCAN", "starting_structure": "a measured one from the Crystallography Open Database"}, "values": {"refractive_index_at_long_wavelengths": 1.87, "electronic_permittivity": 3.5, "refractive_index_at_589_nm": 1.89, "refractive_index_at_589_nm_by_polarisation": {"across c": 1.9, "along c": 1.89}, "birefringence_at_long_wavelengths": 0.002, "birefringence_at_589_nm": 0.004, "abbe_number": 54, "onset_of_direct_absorption_at_1_per_μm_eV": 6.37, "onset_above_band_gap_eV": 0.34, "onset_of_direct_absorption_at_10_per_μm_eV": 7.11, "direct_absorption_at_589_nm_per_μm": 0, "efficiency_of_an_ideal_solar_cell_0.5_μm_thick_by_direct_absorption_percent": 0.0}, "ground_state": {"method": "r²SCAN", "program": "dft", "energy_above_hull_meV_per_atom": 0, "magnetic_order": "none"}, "notes_on_the_results": {"notes": ["Every transition is moved up by 0.89 eV, which makes the least direct gap 6.13 eV, as in HSE06. The band gap in HSE06 is 6.02 eV, and without phonons nothing is absorbed between the two.", "The transition across r²SCAN's least direct gap, at Γ, is weak: its Kane energy 2|p|²/m is 0.03 eV, as a mean over polarisations (0.00 across c and 0.08 along c). The first transition at that point whose mean Kane energy is 1 eV or more lies 0.22 eV higher.", "Some polarisation reaches 1 per μm at 6.36 eV, and at 6.91 eV all of them do, a spread of 0.55 eV. By axis, it is first reached at 6.36 eV across c and 6.91 eV along c.", "Up to 13 eV, the mean ε₂, smoothed, has peaks of 4.6 at 8.9 eV and 4.2 at 12.1 eV."]}, "run_times": {"this_property": ["HSE06 single point with band energies (23 atoms, 18 k-points, bands at 2 k-points): 35 s on 16 vCPUs (AMD EPYC).", "r²SCAN single point with independent-particle optics, 2 runs (23 atoms, 80 k-points): 16 s (1 k-point for the optics, 58 empty bands) and 8.3 min (82 empty bands) on 4 vCPUs (AMD EPYC).", "Together these used 44 vCPU-minutes."]}}